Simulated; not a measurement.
{"formula": "FePd3", "space_group": "Pm-3m", "property": "orbital make-up of the electronic states", "method": {"name": "r²SCAN, with Löwdin's projections of the states", "program": "our DFT code", "known_error": "In our tests on 61 crystals, our DFT code and VASP agreed within 0.05 eV on a centre and 1 point on a share nine times in ten, but another choice of orbitals often changes a share by 10 to 60% of itself, and typically moves a centre by 0.1 eV, or by 0.3 for an early metal's d and 0.7 for a metal's p."}, "notes": ["Our DFT code projects the states on free atoms' orbitals, made orthogonal by Löwdin's method, and our own script averages over energy, so counts and shares are approximate.", "A shell's centre is the mean energy of the middle 80% of its filled states, over all its element's atoms, and its marks are the means around their 10% and 90% points. Its count includes its share of the bonds, so a formally empty shell has one too.", "Energies are from the Fermi level, and states are counted down to −12 eV. A shell may have gaps between its marks, so its centre is a mean and needn't be a level. Weight in a distant band can pull a mark far out, and the centre too.", "Densities of states are of both spins, and are converged to about 5%, except beside narrow peaks and in dips. Those at the Fermi level are averaged over about 0.1 eV, so beside a steep edge they take in its tail.", "The rest of the states lies in shells that aren't named, such as most elements' outer s, or in no orbital, as between the atoms. Most metals' empty p shells aren't projected on, so their neighbours' counts and shares take in part of that weight.", "The remaining notes are on the crystal's structure and ground state.", "r²SCAN puts the magnetic metals Cr, Fe and Co too low in energy beside many of their compounds, so one that has been made can seem unstable, most of all where that element is among its competing phases.", "r²SCAN can give a metal moments that are too large, or that the real one lacks, and can choose the wrong order."], "values": {"filled_shells": {"Fe 3d": {"electrons_per_atom": 6.3, "centre_eV": -4.13, "lower_mark_eV": -5.6, "upper_mark_eV": -1.4}, "Pd 4d": {"electrons_per_atom": 9.3, "centre_eV": -3.0, "lower_mark_eV": -5.1, "upper_mark_eV": -1.0}}, "states_at_the_fermi_level_per_eV_per_atom": 0.46, "mean_states_per_eV_per_atom_in_ranges_from_the_fermi_level": {"−1.5 to 0 eV": 0.99, "−0.3 to 0 eV": 0.63, "0 to 0.3 eV": 0.57, "0 to 1.5 eV": 0.88}, "shares_at_the_fermi_level_percent": {"Pd 4d": 64, "Fe 3d": 18, "the rest": 18}, "states_at_the_fermi_level_per_eV_per_atom_of_its_element": {"Fe 3d": 0.33, "Pd 4d": 0.39}}, "structure": {"cell": {"a": 3.861}, "sites": [["Fe", "1a", 0, 0, 0], ["Pd", "3c", 0, 0.5, 0.5]], "relaxed_in": "r²SCAN", "starting_structure": "a calculated one from the Materials Project"}, "ground_state": {"method": "r²SCAN", "program": "our DFT code", "energy_above_hull_meV_per_atom": 2, "magnetic_order": "ferromagnetic"}, "notes_on_the_results": {"notes": ["Within 1.5 eV of the Fermi level the density of states, per eV and atom and averaged over about 0.1 eV, is highest (1.90) at the lower end of that range. Within 1.5 eV of the Fermi level it is lowest (0.29) at the upper end of that range."]}, "run_times": {"this_property": ["Our DFT code, r²SCAN single point with density of states (4 atoms, 9×9×9 k-mesh, 17×17×17 k-mesh for the density of states, spin-polarised): 24 s on 4 vCPUs (Intel Xeon)."]}}